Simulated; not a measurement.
{"formula": "V2S", "space_group": "P4/nmm", "property": "surface energy and work function", "of": {"face": "(0 0 1)", "termination": "S, with V at 0.95 Å beneath it as cut"}, "method": {"name": "r²SCAN+rVV10 on a slab", "program": "dft", "known_error": "In our r²SCAN tests on four faces of Fe and Ni, work functions were 0.25 to 1.0 eV too low, and Fe's mean surface energy matched measurement; other magnets' are untested."}, "notes": ["The slab was started in the crystal's magnetic order, and no other was tried at the face.", "The surface stress is rough: in our test on one face of a metal, it went from 0.8 to 1.9 N/m with the mesh and the thickness.", "Layers, chains or molecules can stay where the learned potential left them, with forces under the limit, so the outer atoms' moves are unsure.", "The moments are sizes, for each element's outermost atoms, however deep those lie. Each is within a sphere whose radius is about 0.4 of its atom's shortest bond, so a change in that bond at the face changes the value by that alone.", "The cut breaks no bond between nearest neighbours.", "The slab is bare and stoichiometric. A learned potential (PET-OMat) chose its cut and starting positions, from which r²SCAN+rVV10 relaxed it. A reconstruction may have been missed, and no other thickness was tried."], "caution": "The crystal's structure or ground state is in some doubt; see the notes after the results.", "values": {"surface_energy_J_per_m2": 0.29, "cleavage_energy_meV_per_A2": 36.6, "work_function_eV": 4.44, "tensile_surface_stress_averaged_over_directions_N_per_m": 0.1, "outer_atoms_move_out_from_slab_middle_A": {"S": 0.02}, "moment_within_spheres_of_topmost_atoms_μB": {"V": 0.67}, "their_moment_within_spheres_in_the_crystal_μB": {"V": 0.62}}, "structure": {"origin_choice": 2, "cell": {"a": 3.075, "c": 9.043}, "sites": [["V", "2c", 0.25, 0.25, 0.0757], ["V", "2c", 0.25, 0.25, 0.7545], ["S", "2c", 0.25, 0.25, 0.3511]], "relaxed_in": "r²SCAN+rVV10", "starting_structure": "a guess, made by putting other elements into a structure that a learned potential had relaxed, and scaling its cell", "slab": {"atoms": 12, "thickness_A": 18.1, "surface_cell": {"a": 3.08, "b": 3.08, "gamma": 90.0}}}, "ground_state": {"method": "r²SCAN+rVV10", "program": "dft", "energy_above_hull_meV_per_atom": 151, "magnetic_order": "antiferromagnetic", "kind_of_order_is_decided_in_this_method": false}, "notes_on_the_results": {"notes": ["The remaining notes are on the crystal's structure and ground state.", "The magnetic order is undecided, since the lowest states are too close to rank with confidence. DFT often gives a metal weak moments that the real one lacks, so this one's may not be real."]}, "run_times": {"this_property": ["The learned potential PET-OMat, first guess at the structure, which DFT may not use (12 atoms): 7 s on 4 vCPUs (AMD EPYC).", "The learned potential PET-OMat, screening and relaxations of candidate slabs, 2 runs: 1.9 min (at most 131 atoms, 1 face) and 3.5 min (at most 96 atoms, 12 faces) on 16 vCPUs (AMD EPYC).", "r²SCAN+rVV10 relaxation in a fixed cell (12 atoms, 144 k-points, spin-polarised, cell with vacuum, 5 steps): 32 s on 16 vCPUs (Intel Xeon).", "r²SCAN+rVV10 single point, 2 runs (12 atoms, spin-polarised): 23 s (1,296 k-points) and 33 s (324 k-points, cell with vacuum) on 16 vCPUs (Intel Xeon).", "Together these used 1.8 vCPU-hours."]}}